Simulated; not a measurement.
{"film": "amorphous In–Zn oxide (In:Zn = 2:1)", "defect": "one H in an oxygen vacancy", "method": "Plane-wave PAW DFT in VASP 6.6.1, with the potentials In_d, Ga_d_GW, Zn, O and H, at 450 eV, in a periodic amorphous cell of about 72 metal atoms, made self-consistent at the one k-point (¼, ¼, ¼). Each run begins with a rough one in PBEsol, which in a charged cell gives a BRMIX warning, as it starts from neutral atoms. Every run is a single point at a structure that r²SCAN relaxed in our DFT code, in a cell that a learned potential had quenched. A defect's structure is a minimum from a search about one site. It needn't be the lowest there, nor its charge the stable one. The cell has one defect for about 100 O, and a uniform background cancels any charge. Its O are matched to the perfect film's by the least movement, which also names any vacant site, and a distance from the defect is from the nearest of that site and its H. r²SCAN and LAK are meta-GGAs, and HSE06 is a screened hybrid. A quadrupole coupling, as NMR sees it, is C_Q = eQV_zz/h, where V_zz is the largest principal value in size of the electric field gradient at the nucleus, with the atoms at rest and no spin. η is that tensor's asymmetry, from 0 to 1, and near 1 the sign of C_Q means little. Q is 2.85783 for ²H, −25.58 for ¹⁷O, 772 for ¹¹⁵In, 107 for ⁷¹Ga and 122 for ⁶⁷Zn, in mb (Pyykkö, Mol. Phys. 116, 1328, 2018), the last good to 8%. The cores are frozen, so their polarisation is left out. The atoms described are any H, any hydroxyl's O, the nearest metal to any H on metal and, where electrons are trapped, the nearby metal or pair of metals whose spheres gain most s electrons in r²SCAN. Beside an H, those must also match the metals that hold the electrons in our DFT code. If that leaves no O or no metal, the most changed one is added, which is that within 4 Å whose 1s level the defect moves most, up or down. In, Ga and Zn count as bonded to O within 2.65, 2.35 and 2.5 Å, and to H within 2.45, 2.2 and 2.25, and H to O within 1.3.", "film's_making": "The film is modelled by 8 cubic, periodic and stoichiometric cells of 168 atoms, with no surface and no hydrogen of their own. A learned potential cooled each from a melt, at 30 K/ps from 1,900 to 700 K, at no pressure. Most compositions were cooled more slowly, but those like this one then tend to crystallise. r²SCAN relaxed the cells to zero pressure, though a cube keeps a shear stress of about 1 GPa, and aged them: it put a vacancy (neutral, and +2) or a proton at each O, or a hydride beside each metal atom, relaxed, undid that and relaxed again, and kept any form that was over 0.04 eV lower with no O–O or metal–metal bond. A wider search can still find lower ones. A sputtered or ALD film isn't made so, and its structure may differ.", "known_errors": "Against PySCF's r²SCAN with all electrons in 11 small molecules, the gradients at In, Ga and Zn were on average 10 to 12% too small with the usual potentials, and 2 to 4% with semicore ones, which free the next s and p shells. With either they were about 4% too small at O, and 3% too large at H. In four cells of amorphous InGaZnO₄, semicore potentials raised In's by 10%, Ga's by 9% and Zn's by 4%. No value here is corrected for that. In five defects' cells with the usual potentials, a cutoff of 600 eV or four k-points moved an element's in r²SCAN by under 1% on average. No larger cell was tried, and no second code has repeated a film.", "lab_check": "Against seven measured couplings of Zn, Ga and O in crystalline oxides and hydroxides, r²SCAN's median miss was 20%, which misses our bar of 15%, LAK's 20% and HSE06's 18%. r²SCAN's were 20 to 26% too small at three Ga, 43% at the one Zn, and up to 17% too large at three O. With semicore potentials, which we tried afterwards, its median miss was 18%. We found none at In or H, or in a film.", "series": "Quadrupole couplings: single H atoms in oxygen vacancies in amorphous In–Zn oxide (In:Zn = 2:1)", "cell": {"name": "cell 3, site 147", "atoms_with_no_defect": "In48 Zn24 O96", "side_Å": 13.03, "film's_density_g/cm³": 6.48}, "charge": "−1", "hydrogen_is": "H on metal", "metals_about_the_vacant_site_in_the_perfect_film": "In3Zn", "atoms_within_4_Å_of_the_defect_or_described_below,_by_their_numbers_in_this_cell,_xyz_in_Å": "the vacant site: 0.60 0.08 1.48; H 167: 0.00 0.00 0.00; In 22: 0.45 -1.30 -1.10; Zn 55: -1.80 0.31 0.22; In 11: 0.93 -1.53 2.51; In 1: 2.71 0.14 1.11; O 89: -0.84 2.01 0.61; In 19: 0.14 2.12 -1.30; O 83: -1.98 -1.46 -0.55; In 32: 0.23 2.45 2.35; O 104: 2.03 1.70 -0.30; O 86: 0.77 0.47 -2.62; O 142: 2.56 -1.00 -0.81; O 103: 0.37 -2.78 0.72; O 98: 1.58 1.60 3.83; O 133: -0.78 -1.28 3.75; O 125: -2.04 1.39 -1.79; O 77: 2.85 -1.34 3.46; O 166: -2.99 0.49 1.78; Zn 68: -1.52 -3.16 0.37; O 148: -0.04 -2.86 -2.25; O 164: -1.17 2.01 4.02; In 47: -2.28 0.22 3.71; In 35: 3.04 0.73 -2.05; O 97: 3.91 1.99 1.82", "about_this_form": ["In r²SCAN this form's highest filled level lies over the conduction edge or within 0.3 eV of it, so in a larger cell the band may take its electrons.", "Its H is bonded as at charge +1, and metals nearby trap the two further electrons. Except in Ga-rich films with no In, such forms nearly always lie over their site's form at +1 in HSE06, even with the Fermi level at the conduction edge."], "nuclei": [{"nucleus": "²H of atom 167", "is": "an H on metal", "neighbours_(and_how_many_O_each_metal_has)": "In at 1.76 Å (5 O), Zn at 1.84 Å (4 O); nearest O at 2.27 and 2.52 Å", "C_Q_MHz": {"r²SCAN": 0.051, "LAK": 0.053, "HSE06": 0.052}, "η": {"r²SCAN": 0.33, "LAK": 0.33, "HSE06": 0.34}}, {"nucleus": "¹⁷O of atom 77", "is": "the most changed O within 4 Å", "neighbours_(and_how_many_O_each_metal_has)": "In at 2.04 Å (5 O), In at 2.15 Å (4 O), In at 2.18 Å (5 O)", "from_the_defect_Å": 3.32, "in_the_perfect_film": "In at 2.11 Å (5 O), In at 2.13 Å (5 O), In at 2.32 Å (5 O), In at 2.33 Å (6 O)", "moved_from_there_Å": 0.48, "in_the_perfect_film_in_r²SCAN": {"C_Q_MHz": 2.24, "η": 0.98}, "C_Q_MHz": {"r²SCAN": 4.77, "LAK": 4.45, "HSE06": 5.21}, "η": {"r²SCAN": 0.46, "LAK": 0.49, "HSE06": 0.48}}, {"nucleus": "¹¹⁵In of atom 22", "is": "the nearest metal to an H on metal", "neighbours": "O at 2.01, 2.15, 2.35, 2.36 and 2.50 Å; H at 1.76 Å; nearest metal Zn at 3.07 Å", "from_the_defect_Å": 1.76, "in_the_perfect_film": "O at 2.04, 2.10, 2.23, 2.23 and 2.33 Å; nearest metal Zn at 3.02 Å", "moved_from_there_Å": 0.07, "in_the_perfect_film_in_r²SCAN": {"C_Q_MHz": -240, "η": 0.2}, "C_Q_MHz": {"r²SCAN": -433, "LAK": -432, "HSE06": -451}, "η": {"r²SCAN": 0.55, "LAK": 0.54, "HSE06": 0.55}}, {"nucleus": "¹¹⁵In of atom 1", "is": "a metal with a share of the trapped electrons", "neighbours": "O at 2.18, 2.21, 2.24 and 2.31 Å; nearest metal In at 2.81 Å", "from_the_defect_Å": 2.14, "in_the_perfect_film": "O at 2.16, 2.16, 2.20, 2.22, 2.25 and 2.33 Å; nearest metal In at 3.11 Å", "moved_from_there_Å": 0.08, "s_electrons_gained_in_r²SCAN": 0.13, "in_the_perfect_film_in_r²SCAN": {"C_Q_MHz": -136, "η": 0.99}, "C_Q_MHz": {"r²SCAN": -100, "LAK": -122, "HSE06": -118}, "η": {"r²SCAN": 0.97, "LAK": 0.81, "HSE06": 0.87}}, {"nucleus": "¹¹⁵In of atom 11", "is": "a metal with a share of the trapped electrons", "neighbours": "O at 2.13, 2.15, 2.25 and 2.25 Å; nearest metal In at 2.81 Å", "from_the_defect_Å": 1.94, "in_the_perfect_film": "O at 2.09, 2.09, 2.11, 2.17 and 2.18 Å; nearest metal Zn at 2.98 Å", "moved_from_there_Å": 0.25, "s_electrons_gained_in_r²SCAN": 0.1, "in_the_perfect_film_in_r²SCAN": {"C_Q_MHz": -145, "η": 0.35}, "C_Q_MHz": {"r²SCAN": -194, "LAK": -204, "HSE06": -207}, "η": {"r²SCAN": 0.79, "LAK": 0.74, "HSE06": 0.79}}], "other_atoms_within_4_Å": {"columns": "the atom (and its neighbours), its distance from the defect in Å, C_Q in MHz in the perfect film in r²SCAN, the same here in r²SCAN, LAK and HSE06, and η here in r²SCAN", "rows": ["Zn 55 (4 O and 1 H, was 4 O) 1.84 47.7 35.3 36.2 35.8 0.55", "O 89 (In3Zn) 2.27 1.47 -3.92 -3.80 -4.07 0.50", "In 19 (6 O) 2.49 -225 -200 -199 -210 0.22", "O 83 (In2Zn2) 2.52 -3.29 3.02 2.81 3.14 0.36", "In 32 (5 O, was 6 O) 2.55 136 -204 -204 -219 0.74", "O 104 (In4) 2.67 -1.93 -1.38 -1.31 -1.51 0.32", "O 86 (In4) 2.77 -3.03 -2.00 -1.81 -2.17 0.36", "O 142 (In3Zn) 2.86 -1.13 -1.21 -1.15 -1.31 0.46", "O 103 (In3Zn) 2.90 2.11 2.01 1.86 2.15 0.94", "O 98 (In3Zn) 2.97 2.22 -3.15 -3.00 -3.27 0.91", "O 133 (In3Zn) 3.00 -1.31 1.26 1.04 1.39 0.63", "O 125 (In2Zn2, was In2Zn) 3.05 4.90 3.82 3.53 4.06 0.53", "O 166 (In2Zn2) 3.51 2.06 2.25 2.13 2.38 0.90", "Zn 68 (4 O) 3.53 41.6 43.0 43.9 43.2 0.07", "O 148 (In3) 3.65 3.99 4.68 4.26 5.00 0.27", "O 164 (In4) 3.65 1.94 1.73 1.64 1.82 0.37", "In 47 (5 O) 3.65 171 196 195 208 0.60", "In 35 (6 O) 3.73 -227 -230 -227 -242 0.84", "O 97 (In3Zn) 3.83 2.84 2.30 2.18 2.46 0.58"]}, "run_times": ["r²SCAN ground state, with core levels and field gradients, in VASP, 2 runs (168 atoms): 779 to 840 s each on 16 vCPUs (Intel Xeon).", "LAK ground state, with core levels and field gradients, in VASP (168 atoms): 731 s on 16 vCPUs (Intel Xeon).", "HSE06 ground state, with core levels and field gradients, in VASP (168 atoms): 2,399 s on 16 vCPUs (Intel Xeon)."]}